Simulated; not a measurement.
{"formula": "HfFe2P2", "space_group": "P-3m1", "property": "magnetocrystalline anisotropy and orbital moments", "method": {"name": "r²SCAN with spin–orbit coupling, in the projected form, by second variation, summed by tetrahedra", "program": "dft", "known_error": "On 20 ferromagnetic metals in our tests, given their measured structures and orders, it had the measured easy direction for 16 and the anisotropy constant within a factor of two for 10, but another order can reverse its sign. r²SCAN has no unique form for spins that can tilt. On 60 random magnets with small cells, in the DFT code but with smearing, older PAW data and coarser k-meshes, the spin–orbit part in its multicollinear form, which we trust less, differed from the projected form's by a median of 21%, and had the other sign for 6. In the projected form, second variation came within 10% of self-consistent runs for 56 of the 58 of those that had both."}, "notes": ["With so heavy an element, second variation can be a third off a self-consistent result.", "The anisotropy is for 0 K, and includes the dipolar energy. We haven't tested the orbital moments against measurements.", "The remaining notes are on the crystal's structure and ground state.", "r²SCAN puts the magnetic metals Cr, Fe and Co too low in energy beside many of their compounds, so one that has been made can seem unstable, most of all where that element is among its competing phases.", "r²SCAN can give a metal moments that are too large, or that the real one lacks, and can choose the wrong order."], "caution": "The crystal's structure or ground state is in some doubt; see the notes after the results.", "structure": {"cell": {"a": 3.748, "c": 5.943}, "sites": [["Hf", "1a", 0, 0, 0], ["Fe", "2d", "1/3", "2/3", 0.3519], ["P", "2d", "1/3", "2/3", 0.7348]], "relaxed_in": "r²SCAN", "starting_structure": "a calculated one from the Alexandria database"}, "values": {"anisotropy_constant_MJ_per_m3": 0.19, "anisotropy_energy_meV_per_magnetic_atom": 0.044, "easy_axis": "[0.50 1 −0.16]", "hard_axis": "[0.26 0.53 1]", "direction_is_clear_of_the_k_point_error": true, "orbital_moments_μB": {"spins along [0.50 1 −0.16]": {"Fe": 0.068}, "spins along a": {"Fe": 0.064}}}, "ground_state": {"method": "r²SCAN", "program": "dft", "energy_above_hull_meV_per_atom": 58, "magnetic_order": "antiferromagnetic"}, "notes_on_the_results": {"notes": ["In the calculated order, spins are opposed in 2/3 of the Fe–Fe pairs at 2.79 Å and in 2/3 at 3.75 Å. The real crystal's pattern can be another.", "Spin–orbit coupling is added to the collinear state by second variation. In r²SCAN the spin moments within atomic spheres are Fe ±1.94 μB.", "The easiest direction is [0.50 1 −0.16]. Spins along a cost 0.044 meV per magnetic atom more, and along [0.26 0.53 1], the hardest, 0.127. The barrier between the first two is K = 0.194 MJ/m³, to within about 0.023 from the k-points and how they are summed. The order has less symmetry than the crystal, and this is for the domain whose spins are reversed by the shortest step along [110] and kept by that along a.", "In meV per magnetic atom, the energy along a less that along [0.50 1 −0.16] is made of +0.059 from spin–orbit coupling in second variation with smearing, −0.007 from removing the smearing and −0.008 from the dipolar fields between the atoms (without a sample's shape). Half the change in each element's spin–orbit energy is Hf −0.030, Fe +0.091, P +0.002. That splits what two elements cause together equally between them, and would add up to the first part if second order were exact.", "Orbital moments are means over a site's atoms, projected on orthogonalised (Löwdin) atomic orbitals, in second variation, and positive where parallel to the atom's spin.", "The dipolar part is summed over the spin density of the run without spin–orbit coupling. It leaves out each atom's field on itself, taking an atom to be all the points that lie nearest to it. With touching spheres as the atoms, it would be −0.009 meV per magnetic atom, in place of −0.008.", "In its projected form, r²SCAN sees the spin density only along the direction that is being tested, so a tilt of the spins away from that direction has no exchange field.", "The finest k-mesh has 2,400 points. The directions' energies are summed on it by tetrahedra, which have no smearing but converge more slowly with the k-mesh. The density, the spin and orbital moments and the elements' shares have a Gaussian smearing of 0.1 eV. The PAW data and the cutoff, of 561 eV, are the defaults of the DFT code.", "The remaining notes are on the crystal's structure and ground state.", "In its magnetic order, a distortion strains the crystal by up to 0.5%, which is averaged out in the structure that is given."]}, "run_times": {"this_property": ["r²SCAN single point (10 atoms, 300 k-points, spin-polarised): 31 s on 8 vCPUs (Intel Xeon).", "NumPy and SciPy, dipolar sum over the spin density: 4 s on 8 vCPUs (Intel Xeon).", "r²SCAN single point with force-theorem magnetic anisotropy, continued from the converged state (10 atoms, 300 k-points, 2,400-point k-mesh for the non-self-consistent bands, spin-polarised): 4.8 min on 8 vCPUs (Intel Xeon).", "Together these used 43 vCPU-minutes."]}}